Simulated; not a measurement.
{"series": "Ions by the loss of NtBu from Ta(NtBu)X2, in the gas", "what_changes": "the ligand X", "about": "These values are gathered from the members' own records, and the series may have further members that aren't given here. A pair of members is compared in the methods that have both. The methods disagree on it if two put it in opposite orders, each by more than any stated margin, and it's otherwise too close to tell if one is within that margin. Signs are counted likewise. A percentage is null where the mean size is within the margin. Agreement between methods doesn't show that they're right.", "quantities": [{"quantity": "the threshold at 0 K of dissociative attachment, with the electron on what is lost, in eV", "methods_and_checks": ["A threshold is the least energy that an electron has to bring for the parts at rest, with no barrier or resonance calculated, and a negative one means that the step gives out energy. Single points in PySCF, in a triple-zeta basis with diffuse functions (quadruple zeta for CCSD(T)), on ωB97X-D3(BJ) structures, with a shared spin–orbit shift and, unless the value is vertical, zero-point energy. A member may never have been made. Each ion has the lowest form that any start reached. Other isomers weren't searched for, and may lie lower. Thresholds of attachment aren't checked against measurements."], "members": [{"member": "e⁻ + Ta(NtBu)H2 → TaH2 + NtBu⁻ (X = H)", "note": "The doublet of TaH2 lies too close to its quartet to be sure of its spin.", "ωB97M-V": 6.02, "PBE0-D3(BJ)": 6.03, "r²SCAN-D4": 5.99, "B2GP-PLYP-D3(BJ)": 6.52, "CCSD(T)": 6.27}, {"member": "e⁻ + Ta(NtBu)F2 → TaF2 + NtBu⁻ (X = F)", "note": "The methods disagree on the spin of TaF2: the doublet is lower in ωB97M-V, by up to 0.05 eV. The relaxed TaF2 is taken as the quartet in every method.", "ωB97M-V": 5.66, "PBE0-D3(BJ)": 5.62, "r²SCAN-D4": 5.59, "B2GP-PLYP-D3(BJ)": 6.01}, {"member": "e⁻ + Ta(NtBu)Br2 → TaBr2 + NtBu⁻ (X = Br)", "note": "The doublet of TaBr2 lies too close to its quartet to be sure of its spin.", "ωB97M-V": 5.89, "PBE0-D3(BJ)": 5.86, "r²SCAN-D4": 5.83, "B2GP-PLYP-D3(BJ)": 6.32}, {"member": "e⁻ + Ta(NtBu)(NH2)2 → Ta(NH2)2 + NtBu⁻ (X = NH2, amido)", "ωB97M-V": 5.6, "PBE0-D3(BJ)": 5.78, "r²SCAN-D4": 5.73, "B2GP-PLYP-D3(BJ)": 6.02}, {"member": "e⁻ + Ta(NtBu)(NMe2)2 → Ta(NMe2)2 + NtBu⁻ (X = NMe2, dimethylamido)", "ωB97M-V": 5.54, "PBE0-D3(BJ)": 5.7, "r²SCAN-D4": 5.72, "B2GP-PLYP-D3(BJ)": 5.92}, {"member": "e⁻ + Ta(NtBu)(NEtMe)2 → Ta(NEtMe)2 + NtBu⁻ (X = NEtMe, ethylmethylamido)", "ωB97M-V": 5.53, "PBE0-D3(BJ)": 5.65, "r²SCAN-D4": 5.56, "B2GP-PLYP-D3(BJ)": 5.9}, {"member": "e⁻ + Ta(NtBu)(NEt2)2 → Ta(NEt2)2 + NtBu⁻ (X = NEt2, diethylamido)", "ωB97M-V": 5.58, "PBE0-D3(BJ)": 5.67, "r²SCAN-D4": 5.59, "B2GP-PLYP-D3(BJ)": 5.93}, {"member": "e⁻ + Ta(NtBu)(OH)2 → Ta(OH)2 + NtBu⁻ (X = OH, hydroxo)", "note": "The methods disagree on the spin of Ta(OH)2: the quartet is lower in PBE0-D3(BJ), by up to 0.06 eV. The relaxed Ta(OH)2 is taken as the doublet in every method. In the reference determinant of B2GP-PLYP-D3(BJ), Ta(OH)2 is a mixture of spins (⟨S²⟩ is 1.27, against 0.75 for a pure doublet), which makes B2GP-PLYP-D3(BJ) less sure.", "ωB97M-V": 5.28, "PBE0-D3(BJ)": 5.53, "r²SCAN-D4": 5.44, "B2GP-PLYP-D3(BJ)": 5.77}], "agreement": {"margin": 0.05, "all methods": {"on_each_member's_sign": {"agree": 8, "disagree": 0}, "on_each_pair's_order": {"agree": 19, "disagree": 2, "too_close_to_tell": 7}}, "PBE0-D3(BJ) against ωB97M-V": {"on_each_member's_sign": {"agree": 8, "disagree": 0}, "on_each_pair's_order": {"agree": 20, "disagree": 2, "too_close_to_tell": 6}, "mean_difference": 0.0925, "mean_absolute_difference_as_percent_of_the_mean_size": 2.0, "mean_absolute_difference_in_changes_between_members_as_percent_of_their_mean_size": 48.4}, "r²SCAN-D4 against ωB97M-V": {"on_each_member's_sign": {"agree": 8, "disagree": 0}, "on_each_pair's_order": {"agree": 19, "disagree": 2, "too_close_to_tell": 7}, "mean_difference": 0.0438, "mean_absolute_difference_as_percent_of_the_mean_size": 1.5, "mean_absolute_difference_in_changes_between_members_as_percent_of_their_mean_size": 45.5}, "B2GP-PLYP-D3(BJ) against ωB97M-V": {"on_each_member's_sign": {"agree": 8, "disagree": 0}, "on_each_pair's_order": {"agree": 23, "disagree": 0, "too_close_to_tell": 5}, "mean_difference": 0.411, "mean_absolute_difference_as_percent_of_the_mean_size": 7.3, "mean_absolute_difference_in_changes_between_members_as_percent_of_their_mean_size": 26.8}}}, {"quantity": "the threshold at 0 K of dissociative ionisation, in eV", "methods_and_checks": ["A threshold is the least energy that an electron has to bring for the parts at rest, with no barrier or resonance calculated, and a negative one means that the step gives out energy. Single points in PySCF, in a triple-zeta basis with diffuse functions (quadruple zeta for CCSD(T)), on ωB97X-D3(BJ) structures, with a shared spin–orbit shift and, unless the value is vertical, zero-point energy. A member may never have been made. Each ion has the lowest form that any start reached. Other isomers weren't searched for, and may lie lower. The check that follows covers only the members that are marked as within it. On 16 measured thresholds of dissociative ionisation (of halomethanes, three hydrides and three carbonyls), ωB97M-V is off by a mean of 0.25 eV (2.1%), which passes the limit of 3% that was set beforehand, as do its trends."], "members": [{"member": "e⁻ + Ta(NtBu)H2 → TaH2⁺ + NtBu + 2 e⁻ (X = H)", "ωB97M-V": 13.65, "PBE0-D3(BJ)": 13.69, "r²SCAN-D4": 13.76, "B2GP-PLYP-D3(BJ)": 14.06, "CCSD(T)": 13.95}, {"member": "e⁻ + Ta(NtBu)F2 → TaF2⁺ + NtBu + 2 e⁻ (X = F)", "ωB97M-V": 13.93, "PBE0-D3(BJ)": 13.92, "r²SCAN-D4": 13.9, "B2GP-PLYP-D3(BJ)": 14.29}, {"member": "e⁻ + Ta(NtBu)Br2 → TaBr2⁺ + NtBu + 2 e⁻ (X = Br)", "ωB97M-V": 13.75, "PBE0-D3(BJ)": 13.65, "r²SCAN-D4": 13.64, "B2GP-PLYP-D3(BJ)": 14.06}, {"member": "e⁻ + Ta(NtBu)(NH2)2 → Ta(NH2)2⁺ + NtBu + 2 e⁻ (X = NH2, amido)", "note": "The singlet of Ta(NH2)2⁺ lies too close to its triplet to be sure of its spin.", "ωB97M-V": 12.37, "PBE0-D3(BJ)": 12.22, "r²SCAN-D4": 12.22, "B2GP-PLYP-D3(BJ)": 12.66}, {"member": "e⁻ + Ta(NtBu)(NMe2)2 → Ta(NMe2)2⁺ + NtBu + 2 e⁻ (X = NMe2, dimethylamido)", "note": "The methods disagree on the spin of Ta(NMe2)2⁺: the triplet is lower in PBE0-D3(BJ) and r²SCAN-D4, by up to 0.04 eV. The relaxed Ta(NMe2)2⁺ is taken as the singlet in every method. In ωB97M-V, Ta(NMe2)2⁺ is a mixture of spins (⟨S²⟩ is 0.69, against 0.00 for a pure singlet), and no energy is corrected for that.", "ωB97M-V": 11.59, "PBE0-D3(BJ)": 11.49, "r²SCAN-D4": 11.46, "B2GP-PLYP-D3(BJ)": 11.87}, {"member": "e⁻ + Ta(NtBu)(NEtMe)2 → Ta(NEtMe)2⁺ (rearranged) + NtBu + 2 e⁻ (X = NEtMe, ethylmethylamido)", "note": "Ta(NEtMe)2⁺ has 2 new Ta–C contacts at a bonding distance (2.67 Å). So this value isn't comparable with an intact ion's. The singlet of Ta(NEtMe)2⁺ lies too close to its triplet to be sure of its spin.", "ωB97M-V": 11.38, "PBE0-D3(BJ)": 11.18, "r²SCAN-D4": 11.18, "B2GP-PLYP-D3(BJ)": 11.61}, {"member": "e⁻ + Ta(NtBu)(NEt2)2 → Ta(NEt2)2⁺ (rearranged) + NtBu + 2 e⁻ (X = NEt2, diethylamido)", "note": "Ta(NEt2)2⁺ has 2 new Ta–C contacts at a bonding distance (2.65 Å). So this value isn't comparable with an intact ion's. The triplet of Ta(NEt2)2⁺ lies too close to its singlet to be sure of its spin. In ωB97M-V, Ta(NEt2)2⁺ is a mixture of spins (⟨S²⟩ is 0.76, against 0.00 for a pure singlet), and no energy is corrected for that.", "ωB97M-V": 11.36, "PBE0-D3(BJ)": 11.25, "r²SCAN-D4": 11.28, "B2GP-PLYP-D3(BJ)": 11.67}, {"member": "e⁻ + Ta(NtBu)(OH)2 → Ta(OH)2⁺ + NtBu + 2 e⁻ (X = OH, hydroxo)", "note": "The singlet of Ta(OH)2⁺ lies too close to its triplet to be sure of its spin.", "ωB97M-V": 12.65, "PBE0-D3(BJ)": 12.59, "r²SCAN-D4": 12.6, "B2GP-PLYP-D3(BJ)": 12.94}], "agreement": {"margin": 0.05, "all methods": {"on_each_member's_sign": {"agree": 8, "disagree": 0}, "on_each_pair's_order": {"agree": 26, "disagree": 1, "too_close_to_tell": 1}}, "PBE0-D3(BJ) against ωB97M-V": {"on_each_member's_sign": {"agree": 8, "disagree": 0}, "on_each_pair's_order": {"agree": 26, "disagree": 0, "too_close_to_tell": 2}, "mean_difference": -0.0862, "mean_absolute_difference_as_percent_of_the_mean_size": 0.8, "mean_absolute_difference_in_changes_between_members_as_percent_of_their_mean_size": 7.0}, "r²SCAN-D4 against ωB97M-V": {"on_each_member's_sign": {"agree": 8, "disagree": 0}, "on_each_pair's_order": {"agree": 26, "disagree": 1, "too_close_to_tell": 1}, "mean_difference": -0.08, "mean_absolute_difference_as_percent_of_the_mean_size": 0.9, "mean_absolute_difference_in_changes_between_members_as_percent_of_their_mean_size": 8.4}, "B2GP-PLYP-D3(BJ) against ωB97M-V": {"on_each_member's_sign": {"agree": 8, "disagree": 0}, "on_each_pair's_order": {"agree": 26, "disagree": 0, "too_close_to_tell": 2}, "mean_difference": 0.31, "mean_absolute_difference_as_percent_of_the_mean_size": 2.5, "mean_absolute_difference_in_changes_between_members_as_percent_of_their_mean_size": 4.8}}}, {"quantity": "the threshold at 0 K of dissociative attachment, with the electron on what remains, in eV", "methods_and_checks": ["A threshold is the least energy that an electron has to bring for the parts at rest, with no barrier or resonance calculated, and a negative one means that the step gives out energy. Single points in PySCF, in a triple-zeta basis with diffuse functions (quadruple zeta for CCSD(T)), on ωB97X-D3(BJ) structures, with a shared spin–orbit shift and, unless the value is vertical, zero-point energy. A member may never have been made. Each ion has the lowest form that any start reached. Other isomers weren't searched for, and may lie lower. Thresholds of attachment aren't checked against measurements."], "members": [{"member": "e⁻ + Ta(NtBu)H2 → TaH2⁻ + NtBu (X = H)", "note": "The methods disagree on the spin of TaH2⁻: the quintet is lower in PBE0-D3(BJ) and r²SCAN-D4, by up to 0.20 eV. The relaxed TaH2⁻ is taken as the triplet in every method. In the reference determinant of B2GP-PLYP-D3(BJ), TaH2⁻ is a mixture of spins (⟨S²⟩ is 2.36, against 2.00 for a pure triplet), which makes B2GP-PLYP-D3(BJ) less sure.", "ωB97M-V": 5.39, "PBE0-D3(BJ)": 5.44, "r²SCAN-D4": 5.51, "B2GP-PLYP-D3(BJ)": 5.94, "CCSD(T)": 5.54}, {"member": "e⁻ + Ta(NtBu)F2 → TaF2⁻ + NtBu (X = F)", "note": "The methods disagree on the spin of TaF2⁻: the singlet is lower in r²SCAN-D4, by up to 0.10 eV. The relaxed TaF2⁻ is taken as the triplet in every method.", "ωB97M-V": 4.42, "PBE0-D3(BJ)": 4.61, "r²SCAN-D4": 4.8, "B2GP-PLYP-D3(BJ)": 4.87}, {"member": "e⁻ + Ta(NtBu)Br2 → TaBr2⁻ + NtBu (X = Br)", "note": "The methods disagree on the spin of TaBr2⁻: the singlet is lower in r²SCAN-D4, by up to 0.07 eV. The relaxed TaBr2⁻ is taken as the triplet in every method.", "ωB97M-V": 4.28, "PBE0-D3(BJ)": 4.55, "r²SCAN-D4": 4.73, "B2GP-PLYP-D3(BJ)": 4.84}, {"member": "e⁻ + Ta(NtBu)(NH2)2 → Ta(NH2)2⁻ + NtBu (X = NH2, amido)", "note": "In the reference determinant of B2GP-PLYP-D3(BJ), Ta(NH2)2⁻ is a mixture of spins (⟨S²⟩ is 2.30, against 2.00 for a pure triplet), which makes B2GP-PLYP-D3(BJ) less sure.", "ωB97M-V": 5.66, "PBE0-D3(BJ)": 5.72, "r²SCAN-D4": 5.85, "B2GP-PLYP-D3(BJ)": 6.1}, {"member": "e⁻ + Ta(NtBu)(NMe2)2 → Ta(NMe2)2⁻ + NtBu (X = NMe2, dimethylamido)", "note": "In the reference determinant of B2GP-PLYP-D3(BJ), Ta(NMe2)2⁻ is a mixture of spins (⟨S²⟩ is 2.29, against 2.00 for a pure triplet), which makes B2GP-PLYP-D3(BJ) less sure.", "ωB97M-V": 5.73, "PBE0-D3(BJ)": 5.77, "r²SCAN-D4": 5.85, "B2GP-PLYP-D3(BJ)": 6.21}, {"member": "e⁻ + Ta(NtBu)(NEtMe)2 → Ta(NEtMe)2⁻ + NtBu (X = NEtMe, ethylmethylamido)", "note": "The methods disagree on the spin of Ta(NEtMe)2⁻: the singlet is lower in r²SCAN-D4, by up to 0.02 eV. The relaxed Ta(NEtMe)2⁻ is taken as the triplet in every method. In the reference determinant of B2GP-PLYP-D3(BJ), Ta(NEtMe)2⁻ is a mixture of spins (⟨S²⟩ is 2.36, against 2.00 for a pure triplet), which makes B2GP-PLYP-D3(BJ) less sure.", "ωB97M-V": 5.74, "PBE0-D3(BJ)": 5.76, "r²SCAN-D4": 5.83, "B2GP-PLYP-D3(BJ)": 6.25}, {"member": "e⁻ + Ta(NtBu)(NEt2)2 → Ta(NEt2)2⁻ + NtBu (X = NEt2, diethylamido)", "note": "The methods disagree on the spin of Ta(NEt2)2⁻: the singlet is lower in r²SCAN-D4, by up to 0.03 eV. The relaxed Ta(NEt2)2⁻ is taken as the triplet in every method. In the reference determinant of B2GP-PLYP-D3(BJ), Ta(NEt2)2⁻ is a mixture of spins (⟨S²⟩ is 2.40, against 2.00 for a pure triplet), which makes B2GP-PLYP-D3(BJ) less sure.", "ωB97M-V": 5.77, "PBE0-D3(BJ)": 5.76, "r²SCAN-D4": 5.83, "B2GP-PLYP-D3(BJ)": 6.29}, {"member": "e⁻ + Ta(NtBu)(OH)2 → Ta(OH)2⁻ + NtBu (X = OH, hydroxo)", "note": "In the reference determinant of B2GP-PLYP-D3(BJ), Ta(OH)2⁻ is a mixture of spins (⟨S²⟩ is 2.22, against 2.00 for a pure triplet), which makes B2GP-PLYP-D3(BJ) less sure.", "ωB97M-V": 5.19, "PBE0-D3(BJ)": 5.3, "r²SCAN-D4": 5.45, "B2GP-PLYP-D3(BJ)": 5.62}], "agreement": {"margin": 0.05, "all methods": {"on_each_member's_sign": {"agree": 8, "disagree": 0}, "on_each_pair's_order": {"agree": 21, "disagree": 0, "too_close_to_tell": 7}}, "PBE0-D3(BJ) against ωB97M-V": {"on_each_member's_sign": {"agree": 8, "disagree": 0}, "on_each_pair's_order": {"agree": 22, "disagree": 0, "too_close_to_tell": 6}, "mean_difference": 0.0912, "mean_absolute_difference_as_percent_of_the_mean_size": 1.8, "mean_absolute_difference_in_changes_between_members_as_percent_of_their_mean_size": 16.0}, "r²SCAN-D4 against ωB97M-V": {"on_each_member's_sign": {"agree": 8, "disagree": 0}, "on_each_pair's_order": {"agree": 22, "disagree": 0, "too_close_to_tell": 6}, "mean_difference": 0.209, "mean_absolute_difference_as_percent_of_the_mean_size": 4.0, "mean_absolute_difference_in_changes_between_members_as_percent_of_their_mean_size": 24.7}, "B2GP-PLYP-D3(BJ) against ωB97M-V": {"on_each_member's_sign": {"agree": 8, "disagree": 0}, "on_each_pair's_order": {"agree": 24, "disagree": 0, "too_close_to_tell": 4}, "mean_difference": 0.492, "mean_absolute_difference_as_percent_of_the_mean_size": 9.3, "mean_absolute_difference_in_changes_between_members_as_percent_of_their_mean_size": 9.0}}}]}